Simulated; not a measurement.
{"formula": "Rb3Np2S7", "space_group": "Cmmm", "property": "Bader charges", "method": {"name": "r²SCAN+rVV10, with Bader's analysis of the density", "program": "our DFT code", "known_error": "In our tests on over 100 crystals, our DFT code's and VASP's mean charges of an element differed by 0.01 e in the median, and by about 0.3 e at most, in perchlorates, where our DFT code's match a calculation with all the electrons."}, "notes": ["Sites are numbered by element in the order of the structure's list, and are given only where an element's atoms differ by 0.05 e or more.", "A Bader charge is not an oxidation state: in a salt it's usually smaller, and in an alloy it also counts how the atoms share the space.", "Our own script averages the atoms' charges, and gives any maximum of the density on a bond between two like atoms of a non-metal or metalloid to those atoms.", "Electrons between the atoms, as in an electride, count as an atom's unless the density has a maximum there.", "The values leave out spin–orbit coupling.", "The remaining notes are on the crystal's structure and ground state.", "A partly filled 5f shell has several states in r²SCAN, and a calculation can end in one that is up to 0.1 eV per atom above the lowest, with another gap and another ranking of the magnetic orders.", "The ground state's moments on neptunium are the spins alone, without the orbital moments that spin–orbit coupling brings. The real moments on neptunium, and their order, may be quite different, or they may vanish.", "r²SCAN puts the filled 5f levels of neptunium too high and the empty ones too low, which can close a gap.", "r²SCAN+rVV10 can give a metal moments that are too large, or that the real one lacks, and can choose the wrong order."], "values": {"mean_charges_e": {"Rb": 0.84, "Np": 1.99, "S": -0.93}, "charges_of_unlike_sites_e": {"S1": -0.9, "S2": -0.96, "S3": -0.97, "S4": -0.87}, "mean_basin_volumes_Å3": {"Rb": 27.7, "Np": 17.6, "S": 31.0}}, "structure": {"cell": {"a": 5.188, "b": 25.1, "c": 5.151}, "sites": [["Rb", "2a", 0, 0, 0], ["Rb", "4i", 0, 0.1918, 0], ["Np", "4j", 0, 0.3973, 0.5], ["S", "2c", 0.5, 0, 0.5], ["S", "4i", 0, 0.3995, 0], ["S", "4j", 0, 0.1005, 0.5], ["S", "4j", 0, 0.3, 0.5]], "relaxed_in": "r²SCAN+rVV10", "starting_structure": "a calculated one from the Alexandria database"}, "ground_state": {"method": "r²SCAN+rVV10", "program": "our DFT code", "energy_above_hull_meV_per_atom": 133, "magnetic_order": "antiferromagnetic"}, "notes_on_the_results": {"notes": ["The remaining notes are on the crystal's structure and ground state.", "Spin–orbit coupling takes the ground state's density of states at the Fermi level from 0.16 to 0.22 per eV per atom."]}, "run_times": {"this_property": ["Our DFT code, r²SCAN+rVV10 single point with Bader charges (12 atoms, 256 k-points, spin-polarised): 3.5 min on 16 vCPUs (Intel Xeon)."]}}